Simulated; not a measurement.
{"formula": "Ag6SeSF2", "space_group": "P1", "property": "Seebeck coefficient against doping and temperature", "of": {"carriers": "electrons"}, "method": {"name": "Boltzmann equation at a constant relaxation time, on HSE06's bands with spin–orbit coupling, as our own script fitted them to its levels and r²SCAN's", "program": "The DFT code and BoltzTraP2 26.3.1", "known_error": "In our tests on 16 doped crystals with gaps under 1 eV in r²SCAN, it missed 66 measured coefficients by 20 μV/K in the median, and nine in ten by under 70."}, "notes": ["BoltzTraP2 interpolated the bands from 646 k-points that symmetry leaves distinct, and misses further points near the edges by about 1 meV.", "Each mass is that of one parabolic band with as many electrons and the same conductivity or Seebeck coefficient.", "The values without an axis are for grains of all orientations side by side. In so low a symmetry the axes are the conductivity's principal ones, which are found anew at each doping and temperature.", "While one sign of carrier conducts, the coefficient depends on how the relaxation time changes with energy, and not on its length. The second set of values has scattering in proportion to the density of states, which in doped crystals missed measurements by more, nearly always falling short, and sometimes had the wrong sign.", "Doping only moves the Fermi level in the static crystal's bands, which is crude at 10²¹ per cm³. Phonon drag and polarons are left out, and whether the crystal can be so doped or so heated isn't calculated.", "The remaining notes are on the crystal's structure and ground state.", "r²SCAN puts Cu's and Ag's filled d levels too high, so such a compound's gap is typically 0.6 to 1.1 eV too narrow, and can close."], "caution": "Some of these results are doubtful; see the notes after them.", "values": {"net_doping_per_cm3": [1e+18, 1e+19, 1e+20, 1e+21], "seebeck_coefficient_microvolt_per_K": {"300 K": [-383, -194, -61, null], "600 K": [-478, -283, -122, null], "900 K": [-543, -348, -175, null]}, "seebeck_coefficient_with_scattering_by_density_of_states_microvolt_per_K": {"300 K": [-334, -150, -31, null], "600 K": [-420, -226, -64, null], "900 K": [-472, -276, -100, null]}, "seebeck_coefficient_by_axis_microvolt_per_K": {"best conducting": {"300 K": [-383, -194, -62, null], "600 K": [-478, -284, -124, null], "900 K": [-546, -351, -178, null]}, "second": {"300 K": [-385, -196, -63, null], "600 K": [-482, -287, -128, null], "900 K": [-550, -356, -184, null]}, "third": {"300 K": [-381, -192, -55, null], "600 K": [-468, -273, -103, null], "900 K": [-520, -324, -142, null]}}, "conductivity_over_relaxation_time_1e18_per_ohm_m_s": {"300 K": [0.069, 0.68, 6.2, null], "600 K": [0.065, 0.65, 6.0, null], "900 K": [0.061, 0.61, 5.7, null]}, "conductivity_over_relaxation_time_by_axis_1e18_per_ohm_m_s": {"best conducting": {"300 K": [0.099, 0.98, 8.8, null], "600 K": [0.093, 0.93, 8.6, null], "900 K": [0.088, 0.88, 8.3, null]}, "second": {"300 K": [0.071, 0.7, 6.5, null], "600 K": [0.068, 0.68, 6.4, null], "900 K": [0.065, 0.65, 6.3, null]}, "third": {"300 K": [0.037, 0.37, 3.1, null], "600 K": [0.034, 0.33, 2.9, null], "900 K": [0.029, 0.29, 2.5, null]}}, "undoped_seebeck_coefficient_microvolt_per_K": {"900 K": -279}, "undoped_seebeck_coefficient_with_scattering_by_density_of_states_microvolt_per_K": {"900 K": -667}, "undoped_seebeck_coefficient_by_axis_microvolt_per_K": {"best conducting": {"900 K": -160}, "second": {"900 K": -339}, "third": {"900 K": -538}}, "undoped_conductivity_over_relaxation_time_1e18_per_ohm_m_s": {"900 K": 0.0026}, "undoped_conductivity_over_relaxation_time_by_axis_1e18_per_ohm_m_s": {"best conducting": {"900 K": 0.0038}, "second": {"900 K": 0.003}, "third": {"900 K": 0.001}}, "undoped_carriers_of_each_sign_per_cm3": {"900 K": 2.9e+16}, "fermi_level_above_the_conduction_band_bottom_eV": {"300 K": [-0.05, 0.02, 0.17, null], "600 K": [-0.16, -0.03, 0.15, null], "900 K": [-0.29, -0.1, 0.12, null]}, "conductivity_mass_in_electron_masses": {"300 K": [0.41, 0.41, 0.46, null], "600 K": [0.43, 0.44, 0.47, null], "900 K": [0.46, 0.47, 0.49, null]}, "seebeck_mass_in_electron_masses": {"300 K": [0.42, 0.42, 0.45, null], "600 K": [0.44, 0.45, 0.5, null], "900 K": [0.49, 0.5, 0.55, null]}, "highest_power_factor_over_relaxation_time_1e10_W_per_m_K2_s": {"300 K": 4.1, "600 K": 13, "900 K": 23}, "doping_at_that_power_factor_per_cm3": {"300 K": 5e+20, "600 K": 5e+20, "900 K": 4e+20}, "seebeck_coefficient_at_that_power_factor_microvolt_per_K": {"300 K": -41, "600 K": -73, "900 K": -101}, "with_a_coefficient_of_at_least_100_microvolt_per_K": {"highest_power_factor_over_relaxation_time_1e10_W_per_m_K2_s": {"300 K": 2.8, "600 K": 9.7}, "doping_at_that_power_factor_per_cm3": {"300 K": 2e+19, "600 K": 2e+20}, "seebeck_coefficient_at_that_power_factor_microvolt_per_K": {"300 K": -134, "600 K": -100}}, "gap_of_these_bands_eV": 1.28}, "structure": {"cell": {"a": 6.123, "b": 6.396, "c": 6.385, "alpha": 61.15, "beta": 64.39, "gamma": 62.47}, "sites": [["Ag", "1a", 0, 0, 0], ["Ag", "1a", 0.0258, 0.6277, 0.8346], ["Ag", "1a", 0.0957, 0.4034, 0.5078], ["Ag", "1a", 0.3201, 0.8047, 0.3064], ["Ag", "1a", 0.5473, 0.837, 0.6215], ["Ag", "1a", 0.6477, 0.2969, 0.3427], ["Se", "1a", 0.3668, 0.1815, 0.8189], ["S", "1a", 0.7907, 0.6831, 0.2613], ["F", "1a", 0.6752, 0.4451, 0.9342], ["F", "1a", 1.0003, 0.0489, 0.5359]], "relaxed_in": "r²SCAN", "starting_structure": "a calculated one from the Alexandria database"}, "ground_state": {"method": "r²SCAN", "program": "dft", "energy_above_hull_meV_per_atom": 17, "magnetic_order": "none"}, "notes_on_the_results": {"notes": ["The bands are r²SCAN's, corrected by a fit to HSE06's own levels at 44 k-points. Near the edges the fit misses a point that is left out of it by about 4 meV, on average.", "The bands have a gap of 1.28 eV, against a gap of 0.71 eV in r²SCAN with spin–orbit coupling.", "Within 0.3 eV of their bottom, the conduction bands have minima at Γ (one valley).", "The undoped values hang on the gap, and the coefficient above all on the assumption that electrons and holes have the same relaxation time. At 900 K they hold only for a perfect crystal, since a real one's defects can outnumber so few carriers. At 300 and 600 K the gap is too wide for the sums to give them.", "A null Seebeck coefficient at one doping is where the Fermi level would lie over 0.5 eV beyond the gap, which wasn't calculated.", "The highest power factor is sought among the dopings of 10¹⁷ to 10²¹ per cm³ that give the coefficient the carriers' own sign, and leave the Fermi level within 0.5 eV of the gap. At 300 and 600 K its coefficient is under 100 μV/K in size, so the carriers' own conduction of heat would leave a poor thermoelectric."]}, "run_times": {"this_property": ["r²SCAN+SOC single point with band energies, 11 runs (10 atoms, 5×5×5 k-mesh): from 23 s (bands at 32 k-points) to 2.1 min (bands at 91 k-points) on 16 vCPUs, summing to 11 min.", "Gaussian-process model of a hybrid's correction to the bands, 3 runs: 3 to 4 s each on 4 vCPUs (AMD EPYC), summing to 10 s.", "HSE06+SOC single point with band energies, 3 runs (10 atoms, 3×3×3 k-mesh, light settings): from 77 s to 3.9 min (both of those: bands at 9 k-points) on 16 vCPUs, summing to 6.5 min.", "BoltzTraP2, band interpolation and Boltzmann transport (10 atoms, 10 bands, 646 irreducible k-points): 10 s on 4 vCPUs (AMD EPYC).", "BoltzTraP2, band interpolation and search for valleys (10 atoms, 10 bands, 646 irreducible k-points): 8 s on 4 vCPUs (AMD EPYC).", "Together these used 4.6 vCPU-hours."]}}